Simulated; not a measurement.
{"property": "formation energy and charge levels of a defect in a 2D semiconductor or insulator", "host": "monolayer InSe (GaSe type)", "formula": "InSe", "defect": "an adatom of Mo", "symbol": "Mo_ad", "series": ["Adatoms on monolayer InSe, with what is put in changing", "Monolayers with Mo as an adatom, with the host changing"], "method": "Plane-wave PAW DFT in our DFT code, on a free-standing monolayer that repeats only in its plane, with no symmetry and no vibrations. r²SCAN+rVV10 made 154 rough relaxations in a cell of 36 sites at one k-point, from different sites, remade bonds, random moves and net spins, and from the lowest neutral shapes among 120 relaxations in a learned potential. The search had no starts from the learned potential PET-MAD. In 3,051 other cases its starts gave a neutral form over 0.1 eV (4% of a typical gap) below the other first starts' in 1.0%, and such a form of another defect in 2.4%. That test covered only neutral states. r²SCAN+rVV10 relaxed the lowest few at each charge in the main cell of 144 sites at Γ, and HSE06, which has no dispersion here, relaxed the lowest few of those, and each charge's shape at the next. r²SCAN+rVV10 also tried HSE06's lowest. rev-vdW-DF2 relaxed only r²SCAN+rVV10's lowest, or failing that HSE06's. Each of these three functionals has its own lattice, which is held. Forces were brought under 0.025 eV/Å. The charges from −2 to +2 were tried. The screened hybrid is a single point on HSE06's structure. It is r²SCAN with a share of exact exchange that follows the sheet's calculated screening, from 14% at short range to 100% at long range. Spin–orbit coupling is only in the values that name it, which are single points with any moment along the normal. Each listed charge's lowest state in the main cell was tested by our DFT code's search for lower electronic states. A charged cell is corrected to a lone defect by our own form of the dielectric-slab correction (after Komsa and others, Phys. Rev. X 4, 031044), with r²SCAN+rVV10's static polarisabilities and the far atoms' potentials.", "lab_check_and_known_error": "This kind missed its lab check for levels, sites and ionisation energies, and passed it for the type of doping. The levels were measured by tunnelling in Mo and W dichalcogenides on substrates, while these sheets are free, and are themselves uncertain by 0.1 to 0.35 eV. With spin–orbit shifts added, HSE06's one-electron levels missed 21 measured depths by 0.30 eV on average (14% of the gap, against a mark of 10%), mostly by being shallower, and ordered 87% of clearly different pairs rightly. Its charge transition levels missed 12 by 0.29 eV (15%), the screened hybrid's by 0.27 (14%), and both ordered only 55% rightly. HSE06 had the measured type of doping in 24 of 26 cases, and the site, shape or spin in 10 of 14, some of them measured on thicker crystals, and two hosts' ionisation energies missed by 3% on average. Before doubtful measurements were set aside those were 25 of 29, 10 of 15 and, for three hosts, 6%. No formation energy was checked against a measurement. In r²SCAN+rVV10, and mostly in Mo and W dichalcogenides, a cell about twice as large moved formation energies and levels by 0.02 eV on average (under 1% of the mean energy or gap), though a shallow carrier's can move by 0.2. In that functional VASP repeated 49 formation energies to 0.02 eV on average (0.7% of their mean size), and 99 levels to under 0.01 eV (0.3% of the gap). In 59 cases from across this kind, a search with three times the starts found an HSE06 state that was over 0.1 eV lower (4% of a typical gap) at 10 of 195 charges, by up to 0.85 eV, though at none in a Mo or W dichalcogenide.", "definitions": "A defect counts as named while its guests stay near their sites and no other atom leaves its own by most of a bond. Other defects of the same atoms, such as swaps, weren't searched in full. Charge transition levels are thermodynamic, between the lowest shapes and spins found at each charge, and include the weakly screened energy of charging a sheet in vacuum. Of the band gaps, only the screened hybrid's and G₀W₀'s have that energy too, so a level just beyond another method's edge (a negative depth) can be inside a free sheet's gap. The screened hybrid's depths can be a few tenths of an eV too large, as its gap is mostly wider than G₀W₀'s and lacks spin–orbit coupling. A substrate or a dielectric would narrow the gap, and make donors and acceptors shallower. A carrier spreads over the cell if its mean weight on the outer half of the atoms is over 60% of that on all. A charge that is only such a carrier isn't counted, and a method that doesn't hold a charge has no value for its levels. A defect that is positive at mid-gap acts as a donor, and one that is negative as an acceptor, while a neutral one may still be a deep trap. There two charges are given where a level lies within 0.1 eV, and a neutral defect's spread carrier counts as given up. The screening length is 2π times the in-plane polarisability. One-electron levels are Kohn–Sham eigenvalues above that method's valence band, aligned by the far atoms with no charge correction. They're among the ten bands on either side of the last filled one, less those that spread over the cell. Without spin or spin–orbit coupling each holds two electrons. HSE06's solid reservoirs have r²SCAN+rVV10's cells, which are scaled to its own minimum unless they hold layers, chains or molecules. In a limit that is rich in one of the host's elements, the monolayer sets the other's, and no further compound is considered. A method in which the monolayer is unstable against its elements has no such limits. Heights count from the bent sheet, and nearest atoms are in Å from the defect's middle, with z along the normal. Moments are Hirshfeld's. A small v is a vacancy.", "notes": ["In HSE06 neutral Mo_ad is metastable, since a separate search found the same atom 0.63 eV lower inside the layer. No barrier between them was calculated.", "Mo_ad(+2) is counted, in r²SCAN+rVV10 and the runs that start from it, with a net spin of 2 μB and another shape. There: One Mo lies 0.76 Å beyond the sheet's outer plane of atoms, in line with a site of In along the normal, with 3 Se at 2.45 Å and 1 In at 2.60 Å. Of the host's atoms, these have drawn apart: In–Se from 2.64 to 3.23 Å, In–Se from 2.64 to 3.25 Å and In–Se from 2.64 to 3.27 Å. The sheet bends by 0.2 Å across the cell.", "Mo_ad(+1) is counted, in r²SCAN+rVV10 and the runs that start from it, with a net spin of 1 μB and another shape. There: One Mo lies 0.32 Å beyond the sheet's outer plane of atoms, in a hollow, with 3 Se at 2.36 and 2.50 (×2) Å and 3 In at 2.73 (×2) and 3.15 Å. Of the host's atoms, these have drawn apart: In–Se from 2.64 to 3.34 Å and In–Se from 2.64 to 3.35 Å.", "Mo_ad(-1) is counted, in r²SCAN+rVV10 and the runs that start from it, with a net spin of 1 μB and another shape. There: One Mo lies 0.28 Å beyond the sheet's outer plane of atoms, in a hollow, with 3 Se at 2.39 and 2.59 (×2) Å and 3 In at 2.67 (×2) and 2.80 Å. Of the host's atoms, these have drawn apart: In–Se from 2.64 to 3.37 Å (×2).", "Mo_ad(-1) has another spin within 0.05 eV in HSE06, so its spin is undecided.", "Mo_ad(-1) ended with other moments in rev-vdW-DF2 than it started with.", "At the charge -2, HSE06 didn't hold a further electron at the defect.", "In the screened hybrid the charge +2 is stable over less than 0.15 eV, which is within the method's error."], "host_values": {"lattice_constants_Å": {"HSE06": [4.039], "r²SCAN+rVV10": [4.007], "rev-vdW-DF2": [4.049]}, "bonds_in_HSE06_Å": {"In–Se": [2.65], "In–In": [2.8]}, "band_gap_eV": {"HSE06": 2.27, "screened hybrid": 3.18, "r²SCAN+rVV10": 2.07, "rev-vdW-DF2": 1.46, "r²SCAN+rVV10 with spin–orbit coupling": 2.05, "G₀W₀ from r²SCAN, on HSE06's structure": 3.02}, "valence_band_from_the_vacuum_eV": {"HSE06": -6.43, "screened hybrid": -6.95, "r²SCAN+rVV10": -6.27, "rev-vdW-DF2": -6.16, "r²SCAN+rVV10 with spin–orbit coupling": -6.24}, "static_screening_length_in_r²SCAN+rVV10_Å": 40.1, "carriers_trapped_by_the_perfect_sheet": {"about": "In the same cells and methods, the sheet with no defect was searched for a pair of holes or of electrons that traps itself, from joined atoms and broken bonds, and in HSE06 for a single carrier, from a few distortions. A positive depth means that they are lower trapped than in the band, and a negative one that the state is metastable. No barrier to trapping was calculated, and none of this was checked against a measurement.", "states": [{"carriers": "a hole", "structure_in_HSE06": "No bond is made or broken. The largest moment is 0.09 μB, on Se.", "transition": "(+1/0)", "above_the_valence_band_eV": {"HSE06": -0.24, "screened hybrid": 0.2}}, {"carriers": "two holes", "structure_in_HSE06": "One In lies 1.09 Å outwards from a site of In, with 3 Se at 2.52 Å. One In lies 1.09 Å outwards from a site of In, with 3 Se at 2.52 Å. Those two sites are 2.80 Å apart, one above the other.", "transition": "(+2/0)", "above_the_valence_band_eV": {"HSE06": -0.41, "screened hybrid": -0.05, "r²SCAN+rVV10": -0.74}}]}, "formation_energy_eV_per_formula_unit": {"HSE06": -1.29, "r²SCAN+rVV10": -1.2, "rev-vdW-DF2": -0.89}}, "formation_energy_when_neutral_eV": {"caution": "Some of these results are doubtful; see the notes after them.", "from bcc Mo": {"HSE06": 3.85, "r²SCAN+rVV10": 4.04, "rev-vdW-DF2": 3.98}, "notes_on_the_results": {"caution": ["In HSE06 the neutral adatom has moved one of the sheet's atoms 1.2 Å off its site, so this isn't a plain adatom's value."]}}, "energy_released_as_the_free_neutral_atom_joins_the_sheet_eV": {"HSE06": 1.42, "r²SCAN+rVV10": 1.95, "rev-vdW-DF2": 2.78}, "charge_with_the_Fermi_level_at_mid_gap": {"HSE06": "+1 or 0", "screened hybrid": "+1 or 0", "r²SCAN+rVV10": "0", "rev-vdW-DF2": "+1 or 0"}, "charges_stable_within_the_gap": {"HSE06": [1, 0], "screened hybrid": [2, 1, 0, -1]}, "charge_transition_levels": [{"transition": "(+2/+1)", "caution": "Some of these results are doubtful; see the notes after them.", "from_the_vacuum_eV": {"HSE06": -6.52, "screened hybrid": -6.63, "r²SCAN+rVV10": -6.49, "rev-vdW-DF2": -6.68, "r²SCAN+rVV10 with spin–orbit coupling": -6.49}, "above_the_valence_band_eV": {"HSE06": -0.08, "screened hybrid": 0.32, "r²SCAN+rVV10": -0.22, "rev-vdW-DF2": -0.52, "r²SCAN+rVV10 with spin–orbit coupling": -0.25}, "below_the_conduction_band_eV": {"HSE06": 2.35, "screened hybrid": 2.86, "r²SCAN+rVV10": 2.29, "rev-vdW-DF2": 1.98, "r²SCAN+rVV10 with spin–orbit coupling": 2.3}, "notes_on_the_results": {"caution": ["In HSE06 and the screened hybrid the perfect sheet's own level for trapped holes is deeper than this one or within 0.2 eV of it, so in this step the defect holds them little better, if at all. At the charge +2, r²SCAN+rVV10 has another shape or spin than HSE06, and rev-vdW-DF2 starts from that. At the charge +1, r²SCAN+rVV10 has another shape or spin than HSE06, and rev-vdW-DF2 starts from that."]}}, {"transition": "(+1/0)", "caution": "Some of these results are doubtful; see the notes after them.", "from_the_vacuum_eV": {"HSE06": -5.37, "screened hybrid": -5.39, "r²SCAN+rVV10": -5.68, "rev-vdW-DF2": -5.5, "r²SCAN+rVV10 with spin–orbit coupling": -5.68}, "above_the_valence_band_eV": {"HSE06": 1.06, "screened hybrid": 1.56, "r²SCAN+rVV10": 0.59, "rev-vdW-DF2": 0.66, "r²SCAN+rVV10 with spin–orbit coupling": 0.56}, "below_the_conduction_band_eV": {"HSE06": 1.21, "screened hybrid": 1.62, "r²SCAN+rVV10": 1.49, "rev-vdW-DF2": 0.8, "r²SCAN+rVV10 with spin–orbit coupling": 1.48}, "notes_on_the_results": {"caution": ["In HSE06 the neutral adatom has moved one of the sheet's atoms 1.2 Å off its site, so this level may join two forms. At the charge +1, r²SCAN+rVV10 has another shape or spin than HSE06, and rev-vdW-DF2 starts from that."]}}, {"transition": "(0/-1)", "caution": "Some of these results are doubtful; see the notes after them.", "from_the_vacuum_eV": {"HSE06": -4.05, "screened hybrid": -4.11, "r²SCAN+rVV10": -4.18, "rev-vdW-DF2": -4.72, "r²SCAN+rVV10 with spin–orbit coupling": -4.18}, "above_the_valence_band_eV": {"HSE06": 2.38, "screened hybrid": 2.83, "r²SCAN+rVV10": 2.09, "rev-vdW-DF2": 1.44, "r²SCAN+rVV10 with spin–orbit coupling": 2.06}, "below_the_conduction_band_eV": {"HSE06": -0.11, "screened hybrid": 0.35, "r²SCAN+rVV10": -0.02, "rev-vdW-DF2": 0.03, "r²SCAN+rVV10 with spin–orbit coupling": -0.02}, "notes_on_the_results": {"caution": ["In HSE06 the neutral adatom has moved one of the sheet's atoms 1.2 Å off its site, so this level may join two forms. At the charge -1, r²SCAN+rVV10 has another shape or spin than HSE06, and rev-vdW-DF2 starts from that."]}}], "agreement_of_the_methods": "HSE06, r²SCAN+rVV10 and rev-vdW-DF2 agree on the sign of the formation energy from the elements, and span 0.19 eV, or 5% of the largest. HSE06, screened hybrid, r²SCAN+rVV10 and rev-vdW-DF2 agree on its charge at mid-gap, though a level lies close to there. From the vacuum, the 4 functionals' (+2/+1) levels span 0.19 eV, or 8% of HSE06's gap. From the vacuum, the 4 functionals' (+1/0) levels span 0.31 eV, or 14% of HSE06's gap. From the vacuum, the 4 functionals' (0/-1) levels span 0.67 eV, or 30% of HSE06's gap.", "states": [{"charge": 2, "method": "HSE06", "net_spin_μB": 4, "structure": "One Mo lies 1.27 Å beyond the sheet's outer plane of atoms, in a hollow, with 3 Se at 2.54, 2.58 and 2.67 Å.", "largest_moments_μB": ["Mo 3.55", "Se 0.09", "Se 0.08", "Se 0.06"], "Bader_charges_e": ["Mo +1.00"], "one_electron_levels_in_the_gap_eV": {"HSE06": ["0.04: up, filled, 43% on Se, 37% on Mo, 20% on In", "1.22: up, empty, 56% on Mo, 26% on Se, 18% on In", "2.06: up, empty, 49% on Se, 41% on In, 11% on Mo"], "r²SCAN+rVV10 with spin–orbit coupling": ["1.08 (×2): empty", "1.35: empty", "1.38: empty", "1.69: empty", "1.75: empty", "1.80: empty", "1.84: empty", "1.89 (×3): empty"]}, "charge_correction_eV": 2.85, "nearest_atoms": ["Mo 0.00 0.00 3.80", "Se -0.02 -2.17 2.48", "Se 1.93 1.12 2.49", "Se -2.05 1.16 2.53", "In -0.06 2.44 1.20", "In -2.18 -1.18 1.18", "In 2.12 -1.22 1.15"], "next_states_found": [{"higher_by_eV": {"HSE06": 0.2}, "net_spin_μB": 2, "structure": "One Mo lies 0.79 Å beyond the sheet's outer plane of atoms, in line with a site of In along the normal, with 3 Se at 2.45 Å and 1 In at 2.60 Å. Of the host's atoms, these have drawn apart: In–Se from 2.65 to 3.19 Å (×3). The sheet bends by 0.1 Å across the cell."}, {"higher_by_eV": {"HSE06": 0.27}, "net_spin_μB": 2, "structure": "One Mo lies 0.49 Å beyond the sheet's outer plane of atoms, in a hollow, with 3 Se at 2.44 Å and 3 In at 2.74 and 3.21 (×2) Å. Of the host's atoms, these have drawn apart: In–Se from 2.65 to 3.21 Å, In–Se from 2.65 to 3.22 Å and In–Se from 2.65 to 3.25 Å."}]}, {"charge": 1, "method": "HSE06", "net_spin_μB": 5, "structure": "One Mo lies 1.53 Å beyond the sheet's outer plane of atoms, in a hollow, with 3 Se at 2.76 Å.", "largest_moments_μB": ["Mo 4.41", "Se 0.08", "Se 0.08", "Se 0.08"], "Bader_charges_e": ["Mo +0.72"], "one_electron_levels_in_the_gap_eV": {"HSE06": ["0.04: up, filled, 41% on Se, 38% on Mo, 21% on In", "0.58 (×2): up, filled, 62% on Mo, 24% on Se, 14% on In"], "r²SCAN+rVV10 with spin–orbit coupling": ["0.02: filled", "0.15: filled", "0.20: filled", "0.24: filled", "1.17: empty", "1.41: empty", "1.61 (×2): empty", "1.84: empty"]}, "charge_correction_eV": 0.75, "nearest_atoms": ["Mo 0.00 0.00 4.10", "Se 1.97 1.14 2.55", "Se 0.00 -2.29 2.55", "Se -1.98 1.14 2.55", "In 2.07 -1.20 1.26", "In -0.01 2.40 1.26", "In -2.08 -1.20 1.26"], "next_states_found": [{"higher_by_eV": {"HSE06": 0.24}, "net_spin_μB": 3, "structure": "One Mo lies 0.41 Å beyond the sheet's outer plane of atoms, in a hollow, with 3 Se at 2.41, 2.58 and 2.62 Å and 3 In at 2.71, 2.99 and 3.36 Å. Of the host's atoms, these have drawn apart: In–Se from 2.65 to 3.51 Å."}, {"higher_by_eV": {"HSE06": 0.38}, "net_spin_μB": 1, "structure": "One Mo lies 0.32 Å beyond the sheet's outer plane of atoms, in a hollow, with 3 Se at 2.35 and 2.51 (×2) Å and 3 In at 2.73 (×2) and 3.20 Å. Of the host's atoms, these have drawn apart: In–Se from 2.65 to 3.33 Å (×2)."}]}, {"charge": 0, "method": "HSE06", "net_spin_μB": 2, "structure": "One Se lies 1.12 Å outwards and 0.49 Å sideways from a site of Se, with 1 Mo at 2.35 Å and 1 In at 2.67 Å. From it, that site's other neighbours are 2 In at 3.58 Å. One Mo lies 0.36 Å beyond the sheet's outer plane of atoms, with 3 Se at 2.35 and 2.69 (×2) Å and 3 In at 2.69 (×2) and 3.48 Å.", "largest_moments_μB": ["Mo 1.91", "Se -0.07", "Se 0.06", "Se 0.06"], "Bader_charges_e": ["Se -0.67", "Mo +0.68"], "one_electron_levels_in_the_gap_eV": {"HSE06": ["0.03: up, filled, 45% on Se, 28% on In, 26% on Mo", "0.17: up, filled, 39% on Se, 31% on In, 30% on Mo", "0.37 (×2): up, filled, 40% on Mo, 40% on Se, 18% on In", "0.02: down, filled, 66% on Se, 34% on In", "0.55 (×2): down, filled, 38% on In, 34% on Se, 29% on Mo"], "r²SCAN+rVV10 with spin–orbit coupling": ["0.02: filled", "0.20 (×2): filled", "0.46: filled", "0.51: filled", "0.57: filled", "0.63: filled", "2.02: empty"]}, "nearest_atoms": ["Se 0.96 0.55 3.79", "Mo -0.96 -0.55 2.99", "In 2.45 1.42 1.76", "In 0.55 -1.94 1.25", "In -1.40 1.45 1.25", "Se -3.55 0.15 2.79", "Se -1.65 -3.15 2.79", "In -3.62 -2.09 1.36", "Se 4.65 0.27 2.71", "Se 2.56 3.90 2.71", "Se -1.51 3.75 2.60", "Se 2.50 -3.18 2.60"], "next_states_found": [{"higher_by_eV": {"HSE06": 0.07}, "net_spin_μB": 4, "structure": "One Mo lies 0.49 Å beyond the sheet's outer plane of atoms, in a hollow, with 3 Se at 2.56 (×2) and 2.89 Å and 3 In at 2.67, 3.21 and 3.23 Å. Of the host's atoms, these have drawn apart: In–Se from 2.65 to 3.41 Å and In–Se from 2.65 to 3.51 Å."}, {"higher_by_eV": {"HSE06": 0.26}, "net_spin_μB": 0, "structure": "One Mo lies 0.29 Å beyond the sheet's outer plane of atoms, in a hollow, with 3 Se at 2.45 Å and 3 In at 2.73 Å."}]}, {"charge": -1, "method": "HSE06", "net_spin_μB": 3, "structure": "One Mo lies 0.19 Å beyond the sheet's outer plane of atoms, in a hollow, with 3 Se at 2.56 and 2.66 (×2) Å and 3 In at 2.70 (×2) and 3.08 Å. Of the host's atoms, these have drawn apart: In–Se from 2.65 to 3.44 Å and In–Se from 2.65 to 3.45 Å. The sheet bends by 0.2 Å across the cell.", "largest_moments_μB": ["Mo 2.70", "Se 0.07", "Se 0.07", "In 0.06", "Se 0.06"], "Bader_charges_e": ["Mo +0.60"], "one_electron_levels_in_the_gap_eV": {"HSE06": ["0.02 (×2): up, filled, 66% on Se, 34% on In", "0.32: up, filled, 43% on Mo, 32% on Se, 25% on In", "0.48: up, filled, 49% on Mo, 29% on Se, 22% on In", "0.51: up, filled, 41% on Mo, 35% on Se, 25% on In", "0.94: up, filled, 43% on Se, 39% on Mo, 18% on In", "1.35: up, filled, 41% on Mo, 37% on Se, 22% on In", "0.03 (×2): down, filled, 66% on Se, 34% on In", "1.14: down, filled, 40% on In, 36% on Se, 24% on Mo", "1.19: down, filled, 42% on In, 38% on Se, 20% on Mo"], "r²SCAN+rVV10 with spin–orbit coupling": ["0.05 (×4): filled", "0.57 (×2): filled", "0.75 (×2): filled", "0.88: filled", "1.19: filled", "1.47: filled"]}, "charge_correction_eV": 0.68, "nearest_atoms": ["Mo 0.00 0.00 2.97", "Se 2.21 1.29 3.12", "Se -0.63 -2.57 3.22", "Se -2.54 0.75 3.22", "In 1.91 -1.10 1.42", "In 0.00 2.18 1.38", "In -2.41 -1.38 1.65"], "next_states_found": [{"higher_by_eV": {"HSE06": 0.01}, "net_spin_μB": 1, "structure": "One Mo lies 0.27 Å beyond the sheet's outer plane of atoms, with 3 Se at 2.39 and 2.63 (×2) Å and 3 In at 2.66 (×2) and 2.84 Å. Of the host's atoms, these have drawn apart: In–Se from 2.65 to 3.38 Å (×2)."}, {"higher_by_eV": {"HSE06": 0.18}, "net_spin_μB": 1, "structure": "One Se lies 1.28 Å outwards and 0.21 Å sideways from a site of Se, with 1 Mo at 2.32 Å and 1 In at 2.97 Å. From it, that site's other neighbours are 2 In at 3.32 Å. One Mo lies 0.48 Å beyond the sheet's outer plane of atoms, with 3 Se at 2.32 and 2.64 (×2) Å and 3 In at 2.70 (×2) and 3.32 Å. Around a taken site of Se, In–In has closed from 4.04 to 3.48 Å and In–In has closed from 4.04 to 3.49 Å (×2). Of the host's atoms, these have drawn apart: In–Se from 2.65 to 3.26 Å and In–Se from 2.65 to 3.29 Å. Its moments are opposed (a broken-symmetry state), so this isn't a true gap between multiplets."}]}], "lowest_neutral_shapes_of_the_search": [{"method": "r²SCAN+rVV10, roughly, in the small cell", "above_the_lowest_eV": 0.0, "net_spin_μB": 2, "structure": "One Se lies 1.05 Å outwards and 0.52 Å sideways from a site of Se, with 1 Mo at 2.35 Å and 1 In at 2.67 Å. From it, that site's other neighbours are 2 In at 3.56 Å. One Mo lies 0.36 Å beyond the sheet's outer plane of atoms, with 3 Se at 2.35 and 2.66 (×2) Å and 3 In at 2.68 (×2) and 3.42 Å."}, {"method": "r²SCAN+rVV10, roughly, in the small cell", "above_the_lowest_eV": 0.14, "net_spin_μB": 0, "structure": "One Mo lies 0.29 Å beyond the sheet's outer plane of atoms, in a hollow, with 3 Se at 2.39 and 2.49 (×2) Å and 3 In at 2.73 (×2) and 2.79 Å. Of the host's atoms, these have drawn apart: In–Se from 2.64 to 3.23 Å and In–Se from 2.64 to 3.24 Å."}, {"method": "r²SCAN+rVV10, roughly, in the small cell", "above_the_lowest_eV": 0.25, "net_spin_μB": 4, "structure": "One Mo lies 0.54 Å beyond the sheet's outer plane of atoms, in a hollow, with 3 Se at 2.52, 2.57 and 2.85 Å and 3 In at 2.67, 3.07 and 3.26 Å. Of the host's atoms, these have drawn apart: In–Se from 2.64 to 3.25 Å and In–Se from 2.64 to 3.58 Å."}, {"method": "r²SCAN+rVV10, roughly, in the small cell", "above_the_lowest_eV": 0.56, "net_spin_μB": 2, "structure": "One Mo lies 0.41 Å beyond the sheet's outer plane of atoms, in a hollow, with 3 Se at 2.48, 2.53 and 2.55 Å and 2 In at 2.55 and 3.42 Å. Of the host's atoms, these have drawn together: In–In from 4.01 to 3.25 Å. Of the host's atoms, these have drawn apart: In–Se from 2.64 to 3.17 Å, In–Se from 2.64 to 3.75 Å and In–Se from 2.64 to 3.99 Å."}], "run_times": ["r²SCAN+rVV10 single point in our DFT code (36 atoms): 12 s on 4 vCPUs (AMD EPYC).", "r²SCAN+rVV10 rough relaxations of the search, up to eight in turn, in our DFT code, 29 runs (37 atoms): 94 to 4,174 s each on 4 vCPUs (AMD EPYC 9755).", "relaxations with a learned potential, and not DFT (37 atoms): 5 s on one shared H100.", "r²SCAN+rVV10 single point in our DFT code, 6 runs (144 to 145 atoms): 79 to 737 s each on 16 vCPUs (AMD EPYC, AMD EPYC 9755, Intel Xeon 6975P-C).", "r²SCAN+rVV10 relaxation in our DFT code, 20 runs (145 atoms): 296 to 1,943 s each on 16 vCPUs (AMD EPYC 9755, Intel Xeon 6975P-C, Intel Xeon Platinum 8488C).", "HSE06 single point in our DFT code (144 atoms): 15 s on one H200.", "HSE06 relaxation in our DFT code, 21 runs (145 atoms): 19 to 47 s each on one H100.", "HSE06 search for a lower electronic state in our DFT code, 7 runs (145 atoms): 49 to 92 s each on one H100.", "r²SCAN+rVV10 search for a lower electronic state in our DFT code, 6 runs (145 atoms): 777 to 1,152 s each on 16 vCPUs (AMD EPYC 9755, Intel Xeon 6975P-C).", "screened hybrid single point in our DFT code (144 atoms): 53 s on one H200.", "screened hybrid single point with a search for a lower electronic state in our DFT code, 4 runs (145 atoms): 187 to 271 s each on one H100.", "rev-vdW-DF2 single point in our DFT code (144 atoms): 48 s on 16 vCPUs (AMD EPYC).", "rev-vdW-DF2 relaxation with a search for a lower electronic state in our DFT code, 4 runs (145 atoms): 653 to 856 s each on 16 vCPUs (AMD EPYC 9755).", "r²SCAN+rVV10 spin–orbit single point in our DFT code (144 atoms): 18 s on one H200.", "r²SCAN+rVV10 spin–orbit single point with a search for a lower electronic state in our DFT code, 4 runs (145 atoms): 56 to 69 s each on one H100.", "r²SCAN+rVV10 search for a lower electronic state in our DFT code, in which at least one calculation stopped for want of memory (145 atoms): 515 s on 16 vCPUs (AMD EPYC 9755).", "r²SCAN+rVV10 search for a lower electronic state in our DFT code (145 atoms): 30 s on one H100.", "r²SCAN+rVV10 relaxation in our DFT code, in which at least one calculation stopped for want of memory (145 atoms): 525 s on 16 vCPUs (AMD EPYC 9755).", "r²SCAN+rVV10 relaxation in our DFT code (145 atoms): 23 s on one H100."]}